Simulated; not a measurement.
{"material": "amorphous Hf₅₅Zr₂₀Ti₁₅Al₁₀ oxide", "family": "amorphous high-κ oxides", "design": {"base": "Hf", "second": "Ti", "second_percent": 15, "third": "Zr", "third_percent": 20, "fourth": "Al", "fourth_percent": 10, "nitrogen": 0}, "nominal_atomic_percent": {"Al": 3.39, "Hf": 18.64, "O": 66.1, "Ti": 5.08, "Zr": 6.78}, "method": "One cell of this glass, which learned potentials quenched from the melt and DFT then relaxed. One cell's values scatter about the glass's. Springs kept the hot anions from pairing. So fast a quench leaves more disorder than a real glass has, and the composition may really crystallise or unmix. VASP then calculated the cells in r²SCAN+rVV10 at one k-point, without spin. A cell counts as relaxed if no force is over 0.15 eV/Å. A learned potential proposes how the ions follow a strain or a field, and directions in which it slides are pinned. That can leave one cell's modulus a fifth too high. The moduli are Voigt's averages, an upper bound. Neighbours are counted within 1.32 times the cation's usual distance to its three nearest anions, and their means are over the cations. The mean bond length averages each kind of bond's median. The formation energy is from the elements' crystals and molecules, whose runs had their own cutoff and k-meshes, with no correction. The electrons' responses are plain r²SCAN's. The spectrum is of independent electrons on a finer mesh, with the empty bands raised by HSE06's shift. Tauc's line is fitted where α is 30,000 to 200,000 per cm, and no gap is given where it ends well below the cells' lowest transitions. The index is at 633 nm, from ε∞ in a finite field, with that spectrum's dispersion.", "check_against_measurements": {"summary": "Against measurements on dense films and bulk glasses of oxides and oxynitrides, this method's mean error, and its root-mean-square error in a change, were: density 1% low and 5% (45 cases); Young's modulus 18% low and 21% (29 cases); index 1% high and 3% (34 cases); dielectric constant κ 3% low and 37% (76 cases); Tauc gap 13% low and 23% (31 cases, and 1 with no value). Over amorphous materials of all sorts, they were 1% high and 2% for 50 bond lengths, and 1% high and 13% for 53 coordination numbers. No formation energy or thermal conductivity was compared.", "properties": {"density": {"bar": "met", "least_change_taken_as_resolved": "12%"}, "Young's modulus": {"bar": "missed, with an error in a change of 21% (23% among films), against a bar of 11% and 64% for predicting no change", "least_change_taken_as_resolved": "26%"}, "refractive index": {"bar": "missed, with an error in a change of 4.1% among films, against a bar of 3.5% and 19% for predicting no change", "least_change_taken_as_resolved": "7%"}, "dielectric constant κ": {"bar": "missed, with an error in a change of 37% (45% among films), against a bar of 15% and 90% for predicting no change", "least_change_taken_as_resolved": "57%"}, "Tauc gap": {"bar": "missed, with an error in a change of 23%, against a bar of 9% and 39% for predicting no change", "least_change_taken_as_resolved": "26%"}, "mean bond length": {"bar": "missed, with an error in a change of 2.7% among films, against a bar of 2% and 22% for predicting no change", "least_change_taken_as_resolved": "4%"}, "mean coordination number": {"bar": "missed, with an error in a change of 13% (15% among films), against a bar of 10% and 69% for predicting no change", "least_change_taken_as_resolved": "17%"}}}, "atoms_in_the_cell": {"Al": 4, "Hf": 19, "O": 66, "Ti": 5, "Zr": 6}, "density_g_per_cm3": 7.372, "youngs_modulus_gpa": 120.365, "mean_coordination": 6.059, "mean_bond_length_angstrom": 2.056, "formation_energy_ev_per_atom": -3.601, "bulk_modulus_gpa": 135.638, "shear_modulus_gpa": 44.51, "failures": [], "structure_from_the_learned_potential": {"cubic_cell_side_angstrom": 10.652, "positions_angstrom": {"Al": [[6.666, 2.404, 2.136], [0.423, 6.297, 4.002], [3.533, 7.309, 3.285], [5.449, 5.132, 4.04]], "Hf": [[4.593, 5.117, 0.913], [0.544, 8.275, 1.2], [4.17, 7.307, 8.562], [8.837, 4.616, 2.897], [10.433, 9.946, 9.386], [4.212, 9.176, 5.755], [10.322, 6.246, 9.293], [3.821, 1.991, 0.926], [6.557, 2.489, 7.865], [5.441, 2.24, 4.848], [5.879, 10.112, 3.044], [8.387, 5.348, 6.092], [8.964, 1.644, 4.846], [2.472, 6.422, 6.001], [7.308, 8.341, 8.071], [2.856, 0.36, 3.444], [0.281, 9.206, 4.576], [7.462, 7.787, 0.962], [1.494, 0.978, 6.451]], "O": [[2.591, 7.845, 1.723], [8.196, 3.214, 1.61], [0.265, 4.7, 2.902], [5.436, 8.472, 1.544], [3.754, 9.115, 9.622], [7.544, 2.341, 9.702], [0.808, 7.45, 5.487], [2.274, 1.946, 4.684], [4.093, 7.169, 5.058], [10.042, 5.385, 7.401], [7.032, 1.222, 3.639], [6.155, 0.579, 8.568], [0.999, 10.175, 2.868], [2.899, 4.324, 2.054], [7.539, 9.04, 2.586], [7.594, 4.217, 7.555], [3.472, 0.179, 7.14], [6.147, 8.911, 4.734], [3.412, 5.534, 7.664], [8.352, 6.991, 9.314], [3.151, 3.735, 10.444], [6.041, 6.644, 8.369], [2.016, 1.755, 2.001], [6.422, 0.747, 1.218], [9.289, 8.632, 0.618], [9.405, 0.809, 0.095], [4.767, 6.096, 2.71], [0.06, 7.757, 3.039], [3.867, 1.418, 9.617], [4.49, 1.7, 2.929], [2.23, 6.157, 3.845], [6.405, 5.954, 0.447], [9.0, 9.15, 4.821], [4.819, 2.699, 6.883], [5.362, 8.941, 7.508], [0.859, 0.12, 8.08], [7.194, 1.868, 6.052], [3.799, 6.545, 10.391], [8.016, 6.431, 2.441], [6.72, 8.992, 10.061], [0.194, 2.834, 0.74], [0.914, 10.173, 0.429], [2.006, 2.711, 7.526], [0.492, 8.065, 9.373], [4.719, 0.357, 4.863], [1.398, 4.664, 5.684], [8.079, 7.326, 6.538], [8.69, 3.67, 4.65], [8.593, 9.897, 8.528], [5.415, 3.239, 1.05], [3.882, 9.129, 3.526], [2.946, 8.045, 7.141], [9.388, 6.096, 4.51], [10.465, 0.353, 5.445], [10.374, 2.585, 6.206], [3.712, 10.551, 1.384], [1.113, 4.768, 9.234], [5.482, 3.982, 9.084], [6.301, 3.666, 3.478], [9.038, 4.735, 10.178], [2.18, 9.986, 5.221], [9.853, 1.465, 3.007], [6.738, 5.873, 4.939], [0.415, 6.273, 0.626], [4.131, 4.113, 4.706], [10.057, 2.745, 8.743]], "Ti": [[0.27, 1.002, 1.639], [3.855, 8.827, 0.808], [0.353, 3.693, 7.465], [4.372, 10.614, 8.617], [9.246, 2.849, 10.319]], "Zr": [[1.331, 4.469, 0.685], [7.137, 5.212, 9.384], [2.231, 3.851, 3.985], [3.563, 3.655, 8.399], [7.449, 0.259, 10.201], [7.779, 7.759, 4.266]]}}, "structure_relaxed_by_dft": {"cubic_cell_side_angstrom": 10.636, "positions_angstrom": {"Al": [[6.655, 2.401, 2.137], [0.423, 6.283, 4.011], [3.535, 7.292, 3.275], [5.44, 5.126, 4.037]], "Hf": [[4.583, 5.106, 0.911], [0.535, 8.275, 1.214], [4.163, 7.289, 8.547], [8.817, 4.605, 2.899], [10.423, 9.947, 9.381], [4.215, 9.161, 5.739], [10.304, 6.247, 9.278], [3.837, 1.973, 0.92], [6.537, 2.479, 7.842], [5.415, 2.235, 4.841], [5.873, 10.093, 3.03], [8.382, 5.327, 6.084], [8.948, 1.623, 4.85], [2.473, 6.409, 5.994], [7.301, 8.329, 8.062], [2.852, 0.353, 3.435], [0.28, 9.193, 4.58], [7.447, 7.767, 0.948], [1.515, 0.976, 6.44]], "O": [[2.585, 7.821, 1.722], [8.184, 3.205, 1.602], [0.262, 4.693, 2.894], [5.425, 8.449, 1.539], [3.757, 9.094, 9.611], [7.534, 2.339, 9.674], [0.801, 7.437, 5.49], [2.281, 1.944, 4.68], [4.094, 7.159, 5.047], [10.018, 5.379, 7.399], [7.017, 1.217, 3.62], [6.149, 0.571, 8.545], [0.994, 10.159, 2.865], [2.891, 4.349, 2.053], [7.532, 9.026, 2.568], [7.575, 4.209, 7.54], [3.471, 0.173, 7.119], [6.136, 8.899, 4.723], [3.424, 5.52, 7.641], [8.336, 6.987, 9.328], [3.153, 3.709, 10.443], [6.035, 6.636, 8.377], [2.024, 1.763, 2.002], [6.372, 0.757, 1.203], [9.278, 8.641, 0.618], [9.39, 0.811, 0.113], [4.771, 6.087, 2.704], [0.06, 7.742, 3.046], [3.864, 1.411, 9.592], [4.489, 1.697, 2.921], [2.228, 6.153, 3.843], [6.39, 5.944, 0.447], [8.979, 9.165, 4.81], [4.798, 2.69, 6.864], [5.359, 8.924, 7.498], [0.873, 0.145, 8.079], [7.182, 1.848, 6.042], [3.769, 6.509, 10.363], [8.005, 6.417, 2.428], [6.693, 8.982, 10.046], [0.207, 2.835, 0.737], [0.927, 10.171, 0.435], [2.008, 2.712, 7.503], [0.481, 8.069, 9.339], [4.706, 0.348, 4.844], [1.36, 4.671, 5.65], [8.065, 7.314, 6.529], [8.677, 3.656, 4.648], [8.579, 9.887, 8.532], [5.413, 3.24, 1.055], [3.879, 9.107, 3.505], [2.942, 8.033, 7.126], [9.371, 6.086, 4.499], [10.47, 0.361, 5.449], [10.335, 2.589, 6.205], [3.696, 10.532, 1.391], [1.127, 4.767, 9.219], [5.473, 3.966, 9.07], [6.296, 3.659, 3.481], [9.033, 4.73, 10.164], [2.187, 9.96, 5.208], [9.848, 1.472, 3.013], [6.738, 5.86, 4.926], [0.408, 6.286, 0.617], [4.118, 4.112, 4.695], [10.054, 2.737, 8.742]], "Ti": [[0.277, 1.016, 1.637], [3.843, 8.813, 0.812], [0.352, 3.682, 7.457], [4.37, 10.59, 8.597], [9.232, 2.839, 10.316]], "Zr": [[1.332, 4.48, 0.684], [7.132, 5.193, 9.376], [2.212, 3.846, 3.967], [3.553, 3.649, 8.396], [7.433, 0.257, 10.186], [7.769, 7.75, 4.259]]}}, "run_times": ["melt and quench on the learned potential PET-MAD-S 1.6 (with VASP's single points, to correct its pressure), 6 runs (98 to 103 atoms): 3,125 to 3,872 s each on 4 vCPUs (Intel Xeon).", "r²SCAN+rVV10 relaxation in VASP, 6 runs (98 to 103 atoms): 633 to 1,067 s each on 16 vCPUs (AMD EPYC).", "r²SCAN response to a field in VASP, 4 runs (101 to 103 atoms): 1,475 to 3,921 s each on 16 vCPUs (AMD EPYC).", "r²SCAN+rVV10 force constants in VASP, 4 runs (101 to 103 atoms): 771 to 2,013 s each on 16 vCPUs (AMD EPYC).", "r²SCAN+rVV10 elastic constants in VASP, 6 runs (98 to 103 atoms): 1,030 to 4,637 s each on 16 vCPUs (AMD EPYC, Intel Xeon).", "HSE06 levels in VASP, 4 runs (101 to 103 atoms): 250 to 510 s each on 16 vCPUs (AMD EPYC).", "r²SCAN optical spectrum in VASP, 4 runs (101 to 103 atoms): 1,307 to 1,828 s each on 16 vCPUs (AMD EPYC, Intel Xeon)."]}